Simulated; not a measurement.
{"formula": "Sc4AuAsSe2", "space_group": "P2/m", "property": "relaxed structure and formation energy", "method": {"name": "r²SCAN", "program": "our DFT code", "known_error": "On compounds other than oxides and halides in our tests, it missed measured formation enthalpies by 0.06 eV per atom and volumes by 1.6% on average. Its competing phases and elements may have used any of our builds. Put on one zero, their energies agreed within 0.13 meV per atom in nine of ten, but about one magnetic run in fifty ended in another state."}, "notes": ["A learned potential took the relaxation's first steps, and DFT finished it. No distortion of lower symmetry was looked for, except any that an order of spins or orbitals brings, so the crystal may be unstable against one.", "The values with spin–orbit coupling rest on a further run, with no atom moved. All the others leave it out. In our tests on six compounds, our DFT code and VASP differed by 0.01 eV per atom on average in the coupling's effect on the formation energy.", "The hull is built from a list of measured and predicted phases of these elements, in the same method. Most of those were relaxed by a learned potential and then loosely by DFT, which in a few left the potential's cell as it was.", "In our tests the cohesive energies of 22 transition metals missed by 0.4 eV per atom on average, and a compound carries its elements' errors in proportion.", "The states at the Fermi level are averaged over about 0.1 eV.", "A label such as Sc1 counts that element's sites, in the structure's order.", "Our list of phases has no other structure of this formula, so none was compared."], "structure": {"cell": {"a": 6.73, "b": 3.826, "c": 6.819, "beta": 108.54}, "sites": [["Sc", "2m", 0.2567, 0, 0.7579], ["Sc", "2n", 0.2526, 0.5, 0.248], ["Au", "1a", 0, 0, 0], ["As", "1e", 0.5, 0.5, 0], ["Se", "1f", 0, 0.5, 0.5], ["Se", "1g", 0.5, 0, 0.5]], "relaxed_in": "r²SCAN", "before_relaxation": {"source": "a calculated one from the Alexandria database", "space_group": "P2/m", "cell": {"a": 6.735, "b": 3.839, "c": 6.841, "beta": 108.41}, "sites": [["Sc", "2m", 0.259, 0, 0.7559], ["Sc", "2n", 0.256, 0.5, 0.2529], ["Au", "1a", 0, 0, 0], ["As", "1e", 0.5, 0.5, 0], ["Se", "1f", 0, 0.5, 0.5], ["Se", "1g", 0.5, 0, 0.5]]}}, "values": {"formation_energy_eV_per_atom": -1.481, "energy_above_hull_meV_per_atom": 76, "cohesive_energy_eV_per_atom": 4.91, "band_gap_eV": 0.0, "states_at_fermi_level_per_eV_per_atom": 0.57, "unenhanced_sommerfeld_coefficient_mJ_per_K2_per_mol_of_atoms": 1.35, "density_g_per_cm3": 6.08, "volume_Å3_per_atom": 20.81, "magnetic_order": "none", "formation_energy_with_spin_orbit_eV_per_atom": -1.496, "band_gap_with_spin_orbit_eV": 0.0, "states_at_fermi_level_with_spin_orbit_per_eV_per_atom": 0.56, "dimensions_of_bonding": 3, "is_polar": false, "nearest_neighbours_Å": {"Sc–As": 2.71, "Sc–Au": 2.74, "Sc–Se": 2.75}, "neighbours": {"Sc1": "2 As at 2.71 Å, 1 Au at 2.74 Å and 3 Se (1 at 2.76 and 2 at 2.79 Å)", "Sc2": "1 As at 2.72 Å, 3 Se (2 at 2.75 and 1 at 2.77 Å) and 2 Au at 2.75 Å [ScAsSe₃, with angles of 88, 89, 91 and 180°]", "Au": "6 Sc (2 at 2.74 and 4 at 2.75 Å) [octahedron]", "As": "6 Sc (4 at 2.71 and 2 at 2.72 Å)", "Se1": "6 Sc (2 at 2.77 and 4 at 2.79 Å)", "Se2": "6 Sc (4 at 2.75 and 2 at 2.76 Å)"}, "shortest_distances_of_other_pairs_Å": {"Sc–Sc": 3.83, "Au–Au": 3.83}, "lowest_mixture_of_other_formulas": [{"formula": "Sc2AsSe", "space_group": "P6_3/mmc", "share_of_atoms": 0.5, "formation_energy_eV_per_atom": -1.767, "structure_is_from": "Alexandria"}, {"formula": "ScSe", "space_group": "P6_3/mmc", "share_of_atoms": 0.25, "formation_energy_eV_per_atom": -1.836, "structure_is_by_analogy": true}, {"formula": "ScAu", "space_group": "Cmcm", "share_of_atoms": 0.25, "formation_energy_eV_per_atom": -0.86, "structure_is_by_analogy": true}], "energy_above_that_mixture_meV_per_atom": 76}, "notes_on_the_results": {"notes": ["Through its 2 As and 3 Se, Sc1 shares edges with 8 Sc, and corners with 9 Sc (Sc–As/Se–Sc 89 to 180°). Through its 1 As and 3 Se, Sc2 shares edges with 5 Sc, and corners with 10 Sc (Sc–Se/As–Sc 88 to 180°). That count leaves out Au.", "The formation energy is relative to hcp Sc (ferromagnetic in r²SCAN, unlike the real metal; the moments lower that metal by about 40 meV per Sc atom), fcc Au, black As (not its usual form) and trigonal Se.", "The ScSe in the mixture lies 33 meV per atom below a measured form, which is in space group Fm-3m (COD 1537916).", "The ScAu in the mixture lies 5 meV per atom below a measured form, which is in space group Pm-3m (COD 1510291).", "No lower state came from starting with parallel or opposed spins."]}, "run_times": {"relaxation_and_ground_state": ["The learned potential PET-MAD, first guess at the structure, which DFT may not use (8 atoms): 9 s on 4 vCPUs (AMD EPYC).", "Our DFT code, r²SCAN single point, 8 runs (8 atoms): from 11 s (200 k-points, light settings) to 38 s (200 k-points, spin-polarised, light settings) on 4 vCPUs, summing to 3.3 min.", "Our DFT code, r²SCAN single point, 3 runs: from 9 s (8 atoms, 560 k-points) to 17 s (16 atoms, 100 k-points, spin-polarised, light settings) on 16 vCPUs (AMD EPYC), summing to 38 s.", "Our DFT code, r²SCAN relaxation (8 atoms, 240 k-points, 4 steps): 7 s on 16 vCPUs (AMD EPYC).", "Our DFT code, r²SCAN single point with band energies (8 atoms, 250 k-points, bands at 374 k-points): 12 s on 16 vCPUs (AMD EPYC).", "Our DFT code, r²SCAN single point with density of states (8 atoms, 128 k-points, 1,024-point k-mesh for the density of states): 12 s on 16 vCPUs (AMD EPYC).", "Our DFT code, r²SCAN+SOC single point with density of states (8 atoms, 128 k-points, 1,024-point k-mesh for the density of states): 31 s on 16 vCPUs (AMD EPYC).", "Together these used 40 vCPU-minutes."]}}